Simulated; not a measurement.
{"formula": "BaPa2O6", "space_group": "P-3m1", "property": "band gap", "method": {"name": "HSE06, without phonons or spin–orbit coupling, but for the values that name the coupling", "program": "dft", "known_error": "In our three tests on gaps that end in an empty f level, HSE06 without spin–orbit coupling lay 0 to 1.1 eV above the measured optical gap."}, "notes": ["HSE06's band edges were sought on its k-mesh, at points where the ground state's bands lie at or near their edges, and where its own levels pointed to a narrower gap. So a place that symmetry doesn't fix is usually taken from those bands, and is only rough.", "The change that spin–orbit coupling makes to the gap is from HSE06 made self-consistent with it.", "Coordinates of k are in the reciprocal axes of the conventional cell.", "The remaining notes are on the crystal's structure and ground state.", "Few compounds of Pa have been made, so a missing competing phase is likelier than usual."], "values": {"band_gap_eV": 4.9, "gap_type": "indirect", "valence_top_at": "near k = (0, 0.28, 0.02)", "conduction_bottom_at": "near k = (0.22, 0.22, 0.47)", "least_direct_gap_eV": 5.03, "least_direct_gap_at": "near k = (0.3, 0.08, 0.09)", "band_gap_with_spin_orbit_eV": 4.69, "least_direct_gap_with_spin_orbit_eV": 4.79}, "structure": {"cell": {"a": 3.967, "c": 9.801}, "sites": [["Ba", "1a", 0, 0, 0], ["Pa", "2d", "1/3", "2/3", 0.3429], ["O", "2c", 0, 0, 0.2994], ["O", "2d", "1/3", "2/3", 0.1364], ["O", "2d", "1/3", "2/3", 0.5731]], "relaxed_in": "r²SCAN", "starting_structure": "a guess, made by putting other elements into another crystal's structure, and relaxing or resizing it with learned potentials"}, "ground_state": {"method": "r²SCAN", "program": "dft", "energy_above_hull_meV_per_atom": 0, "band_gap_eV": 3.55, "band_gap_with_spin_orbit_eV": 3.3, "magnetic_order": "none"}, "run_times": {"this_property": ["HSE06 single point with band energies, 2 runs (9 atoms): 27 s (36 k-points, bands at 5 k-points) and 46 s (50 k-points, bands at 7 k-points) on 16 vCPUs (AMD EPYC).", "HSE06+SOC single point with band energies (9 atoms, 36 k-points, bands at 5 k-points): 2.1 min on 16 vCPUs (AMD EPYC).", "Together these used 53 vCPU-minutes."]}}